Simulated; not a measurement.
{"formula": "Pd3Pt4Cu", "space_group": "C2/m", "property": "plasma frequency and Fermi velocity", "method": {"name": "r²SCAN", "program": "The DFT code and BoltzTraP2 26.3.1", "known_error": "In our tests on 28 metals, its plasma frequencies missed the measured ones by 13% in the median and were mostly too high, most of all in the magnets Fe and FeSn, at 1.7 and 2.6 times the measured."}, "notes": ["The sums over the Fermi surface are at 300 K, without spin–orbit coupling. The plasma frequency is Drude's, unscreened. All electrons are taken to have one mean free path λ, which isn't calculated. Correlations that make electrons heavier are left out."], "caution": "Some of these results are doubtful; see the notes after them.", "values": {"plasma_frequency_eV": 4.68, "rms_fermi_velocity_1e5_m_per_s": 3.06, "resistivity_times_mean_free_path_1e-16_ohm_m2": 8.13, "lowest_plasma_frequency_eV": 4.08, "highest_plasma_frequency_eV": 4.97, "resistivity_times_mean_free_path_along_best_axis_1e-16_ohm_m2": 7.06, "resistivity_times_mean_free_path_along_worst_axis_1e-16_ohm_m2": 9.98}, "structure": {"cell": {"a": 8.765, "b": 3.862, "c": 7.769, "beta": 116.55}, "sites": [["Pd", "2a", 0, 0, 0], ["Pd", "4i", 0.4969, 0, 0.2569], ["Pt", "4i", 0.2495, 0, 0.3788], ["Pt", "4i", 0.2506, 0, 0.8708], ["Cu", "2c", 0, 0, 0.5]], "relaxed_in": "r²SCAN", "starting_structure": "a calculated one from the Alexandria database"}, "ground_state": {"method": "r²SCAN", "program": "dft", "energy_above_hull_meV_per_atom": 15, "magnetic_order": "none"}, "notes_on_the_results": {"notes": ["The plasma frequency is 4.97 eV along b, 4.94 at 8° from c and 4.08 at 8° from the normal to the bc plane, with a root mean square of 4.68. On their own k-mesh, these sums have 1.32 states per eV and atom at the Fermi level.", "The resistivity times λ is 7.06 × 10⁻¹⁶ Ω m² along b, 7.87 at 7° from c and 9.98 at 7° from the normal to the bc plane, with a harmonic mean of 8.13.", "These figures aren't quite converged: between the two densest k-meshes that were used, the lowest, the middle and the highest plasma frequency differ by 0.12, 0.23 and 0.21 eV, and their root mean square by 4%.", "A check of the slopes at some points suggests that the interpolation makes the plasma frequency about 5% too low."]}, "run_times": {"this_property": ["r²SCAN single point with band energies, 23 runs (8 atoms, 400 k-points): from 14 s (bands at 163 k-points) to 21 s (bands at 992 k-points) on 16 vCPUs (AMD EPYC), summing to 6.6 min.", "BoltzTraP2, band interpolation and Boltzmann transport, 3 runs (8 atoms): from 9 s (9 bands, 163 irreducible k-points) to 31 s (10 bands, 1,363 irreducible k-points) on 4 vCPUs (AMD EPYC), summing to 57 s.", "BoltzTraP2, band interpolation and Boltzmann transport, 2 runs (8 atoms, 10 bands): 49 s (3,727 irreducible k-points) and 6.5 min (10,918 irreducible k-points) on 32 vCPUs (AMD EPYC).", "Together these used 5.7 vCPU-hours."]}}